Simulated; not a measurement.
{"formula": "Cu2SiSe3", "space_group": "Cc", "property": "surface energy and band edges", "of": {"face": "(1 3 -3)", "terminations": ["Cu2SiSe3, with Cu2SiSe3 at 1.93 Å beneath it as cut", "Cu2SiSe3, with Cu2SiSe3 at 1.93 Å beneath it as cut"]}, "method": {"name": "r²SCAN on a slab, with HSE06 for the band edges that are marked so", "program": "dft", "known_error": "In our tests on ten faces, ionisation energies were on average 0.4 eV off in HSE06 and 0.8 in r²SCAN, and up to 1.1 and 1.7 too low (MgO), and seven faces' affinities 0.3 and 0.4 eV off on average, and up to 0.9 and 1.2; the surface energy is untested."}, "notes": ["The band edges are the crystal's own, and leave out the face's states in the gap, which either side may hold.", "The cut breaks 6.2 Cu–Se (2.38 to 2.42 Å) and 3.1 Si–Se (2.26 to 2.41 Å) bonds per nm², for the two new faces together.", "The slab's two sides end in the same planes, but their atoms may lie differently, so its energy and stress are their means, and any pair of numbers has one for each.", "The slab is bare and stoichiometric. A learned potential (PET-OMat) chose its cut and starting positions, from which r²SCAN relaxed it, with its middle held. A reconstruction may have been missed.", "The remaining notes are on the crystal's structure and ground state.", "r²SCAN puts Cu's and Ag's filled d levels too high, so such a compound's gap is typically 0.6 to 1.1 eV too narrow, and can close."], "caution": "Some of these results are doubtful; see the notes after them.", "values": {"mean_surface_energy_J_per_m2": 0.36, "ionisation_energy_eV": [5.21, 4.9], "electron_affinity_eV": [4.53, 4.21], "ionisation_energy_hse06_eV": [5.85, 5.3], "electron_affinity_hse06_eV": [4.45, 3.89], "empty_surface_states_below_conduction_bottom_eV": 0.43, "mean_tensile_surface_stress_averaged_over_directions_N_per_m": 0.5, "outer_atoms_move_out_from_slab_middle_A": [{"Se": {"least": -0.19, "greatest": 0.6}, "Cu": {"least": -0.69, "greatest": -0.47}, "Si": {"least": -0.79, "greatest": -0.61}}, {"Se": {"least": 0.02, "greatest": 0.49}, "Cu": {"least": -0.75, "greatest": -0.55}, "Si": -0.78}]}, "structure": {"cell": {"a": 6.676, "b": 11.729, "c": 6.681, "beta": 108.48}, "sites": [["Cu", "4a", 0, 0.0869, 0], ["Cu", "4a", 0.0093, 0.2549, 0.5022], ["Si", "4a", 0.0264, 0.4152, 0.0232], ["Se", "4a", 0.383, 0.4153, 0.1219], ["Se", "4a", 0.3877, 0.0786, 0.1438], ["Se", "4a", 0.388, 0.2417, 0.6259]], "relaxed_in": "r²SCAN", "starting_structure": "a calculated one from the Materials Project", "slab": {"atoms": 108, "thickness_A": 17.4, "surface_cell": {"a": 11.6, "b": 11.7, "gamma": 70.8}}}, "ground_state": {"method": "r²SCAN", "program": "dft", "energy_above_hull_meV_per_atom": 19, "magnetic_order": "none"}, "notes_on_the_results": {"notes": ["Relaxing forms new Cu–Si bonds of 2.42 Å.", "It moves Si atoms by up to 1.0 Å, so the values are of a face that has rearranged, and may no longer end as it was cut.", "The slab has a gap of at most 0.2 eV, because its faces have states of their own or charge passes between them. Moments or a larger reconstruction could widen the gap and lower the energy."]}, "run_times": {"this_property": ["The learned potential PET-OMat, first guess at the structure, which DFT may not use (12 atoms): 9 s on 4 vCPUs (Intel Xeon).", "The learned potential PET-OMat, screening and relaxations of candidate slabs, 3 runs (at most 128 atoms): from 48 s (1 face) to 4.2 min (15 faces) on 16 vCPUs, summing to 6.1 min.", "r²SCAN single point, 14 runs: from 45 s (48 atoms, 6 k-points, cell with vacuum) to 30 min (72 atoms, 25 k-points, cell with vacuum) on 16 vCPUs, summing to 91 min.", "r²SCAN single point, 4 runs: from 43 s (12 atoms, 150 k-points) to 1.7 min (12 atoms, 162 k-points) on 4 vCPUs (AMD EPYC), summing to 5.2 min.", "r²SCAN single point, 4 runs (cell with vacuum): from 14 min (72 atoms, 45 k-points) to 27 min (108 atoms, 25 k-points) on 32 vCPUs (AMD EPYC), summing to 81 min.", "r²SCAN relaxation in a fixed cell, 7 runs (cell with vacuum): from 1.8 min (24 atoms, 16 k-points, 5 steps) to 52 min (72 atoms, 24 k-points, 4 steps) on 16 vCPUs, summing to 2.3 h.", "r²SCAN relaxation in a fixed cell (108 atoms, 16 k-points, cell with vacuum, 5 steps): 2.1 h on 32 vCPUs (Intel Xeon).", "r²SCAN single point with band energies (108 atoms, 25 k-points, bands at 14 k-points, cell with vacuum): 56 min on 32 vCPUs (Intel Xeon).", "r²SCAN single point with band energies, 2 runs (12 atoms, bands at 1 k-point): 32 s (4×4×4 k-mesh) and 34 s (80 k-points) on 4 vCPUs (AMD EPYC).", "r²SCAN single point with band energies (36 atoms, 25 k-points, bands at 20 k-points, cell with vacuum): 2.7 min on 16 vCPUs (AMD EPYC).", "HSE06 single point with band energies (12 atoms, 4×4×4 k-mesh, bands at 1 k-point): 1.7 min on 16 vCPUs (AMD EPYC).", "HSE06 single point (72 atoms, 4 k-points, cell with vacuum): 88 min on 32 vCPUs (AMD EPYC).", "HSE06 single point, 2 runs (cell with vacuum): 6.4 min (24 atoms, 9 k-points) and 3.5 h (48 atoms, 6 k-points) on 16 vCPUs (Intel Xeon).", "Together these used 309 vCPU-hours.", "These runs were for 4 cuts of its faces together."]}}